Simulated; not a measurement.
{"material": "amorphous AlN", "defect": "interstitial F", "method": "These results are calculated by density functional theory, in the hybrid HSE06 unless a key names another functional. The film is modelled by 6 periodic cells, with no surface, which were chosen from 12 for a low energy and a wide gap. First the learned potential PET-MAD-S 1.6 quenched them from the melt at about 100 K/ps, with springs to keep hot anions from pairing. r²SCAN then aged each by keeping whichever of over 100 local disturbances lowered it, and r²SCAN+rVV10 relaxed it to zero stress. Plain r²SCAN then relaxed its atoms once more. Each site is a random hollow of a cell. The film only relaxes about the defect, and isn't melted or annealed with it, so an impurity that was there during growth may be bonded otherwise. The search can move the defect by a bond or more, and to another place at each charge. Our plane-wave PAW DFT code relaxed each charge at fixed volume and spin, first in r²SCAN (500 eV) from distorted starts and from the neighbouring charges' structures, and then in HSE06 (450 eV) from the best of those, at the k-point (¼, ¼, ¼), with Γ too for the band edges. Spin–orbit coupling and zero-point motion are left out. Charged cells have Kumagai and Oba's correction, and vertical levels that of Gake et al., both in our own code, with the film's dielectric constants from perturbation theory in r²SCAN, at Γ in one to three of its cells.", "known_error": "In our tests, mostly on vacancies, H and main-group guests in oxides and nitrides, a site's thermodynamic level in HSE06 moved by 0.05 eV in VASP at the same structures (root mean square), by 0.2 in a cell four times as large, and by 0.2 with 60% more starts, which moved a mean of six sites by 0.1. Most hardly moved, and a few by 1 eV or more. Those starts moved HSE06's vertical levels by 0.4 eV, and formation energies in both HSE06 and r²SCAN by 0.2, apart from two sites in Si₃N₄. Where we compared them, HSE06's gaps of such cells lay from about 1.5 eV under measured ones (SiO₂ and AlN) to about 1 over (Nb₂O₅), so whether a level near an edge is in a real film's gap isn't settled.", "check_against_measurements": "We found no measured level of an identified defect in an amorphous nitride. In HSE06, eleven vertical levels in amorphous oxides were 0.9 eV from measured absorption, photoemission and detrapping energies (root mean square), which misses our bar of 0.6, though an absorption also has the attraction that these leave out. The error in a change was 1.2 eV, against 2.1 for predicting none. HSE06's thermodynamic levels in two silicate glasses failed against redox potentials in melts: under 80% of pairs were in order, and changes were worse than predicting none. A melt compensates each charge and these cells don't, and the errors follow the defect's charge, by about 1 eV for each unit.", "definitions": "A level is the Fermi level at which two relaxed charges are equal in energy, whatever barrier lies between them. A vertical level keeps the atoms of its first charge, and has no attraction between electron and hole. Each method's edges are its own highest filled and lowest empty levels of the same cell with nothing added. They can be tail states, and they and the film's own traps can lie on the miscoordinated atoms that a fast quench leaves. U is the level at which a charge gains an electron less that at which it loses one. It is given only at sites where every carrier is on or beside the defect, so its mean needn't be the difference of the mean levels. A carrier counts as spread if under about half of it lies in a sphere of 15 atoms' volume. So small a cell can't hold a shallow, hydrogen-like state. A state with no unpaired electron is spin-restricted. Each method has its own state of each charge, which is the lowest that it found, except that one with a spread carrier has to be 0.7 eV lower to count, and one with a carrier trapped elsewhere 0.5 eV. Charges that weren't tried can be lower, as the film itself can trap further carriers. A bond is any contact within 0.45 Å of the covalent radii's sum that no third atom bridges at over 80°. Formation energies have the Fermi level at the method's own valence edge, and exchange atoms with F₂ molecules. They leave out what the glass itself gained, where undoing the defect shows a gain. An atom's spin or share is that in its Voronoi cell.", "charges_tried": ["0", "−1"], "site": "2 of 6", "place_angstrom": [0.86, 1.08, 10.15], "the_host_cells_atoms_by_number_of_bonds_in_r2scan": {"Al": {"4": 53, "5": 1}, "N": {"3": 3, "4": 47, "5": 4}}, "structure_before_relaxing_made_from_the_r2scan_host": {"lattice_angstrom": [[10.742, 0.172, 0.075], [0.171, 10.471, 0.019], [0.075, 0.019, 10.5]], "positions_angstrom": {"Al1": [9.69, 9.72, 7.01], "Al2": [7.96, 9.55, 8.85], "Al3": [1.44, 8.72, 1.85], "Al4": [10.16, 3.33, 4.6], "Al5": [1.28, 1.57, 2.38], "Al6": [2.78, 4.2, 3.59], "Al7": [6.83, 9.28, 5.99], "Al8": [10.4, 0.65, 5.07], "Al9": [3.72, 4.51, 6.25], "Al10": [6.94, 7.58, 0.32], "Al11": [4.84, 2.05, 5.24], "Al12": [8.0, 5.12, 9.97], "Al13": [9.15, 7.67, 5.15], "Al14": [3.3, 7.26, 6.69], "Al15": [6.4, 3.87, 7.47], "Al16": [8.23, 5.8, 2.76], "Al17": [6.17, 9.57, 2.76], "Al18": [10.28, 2.61, 10.4], "Al19": [5.05, 0.64, 0.09], "Al20": [1.23, 2.84, 7.43], "Al21": [0.98, 8.17, 5.29], "Al22": [10.29, 7.04, 7.98], "Al23": [7.89, 0.33, 0.85], "Al24": [9.66, 4.16, 7.92], "Al25": [7.35, 6.65, 7.87], "Al26": [6.03, 6.6, 5.17], "Al27": [0.75, 3.98, 2.06], "Al28": [9.0, 8.18, 1.91], "Al29": [2.38, 1.64, 5.2], "Al30": [8.74, 3.0, 1.98], "Al31": [2.7, 0.1, 10.37], "Al32": [10.61, 9.78, 9.91], "Al33": [7.98, 2.14, 9.49], "Al34": [5.94, 2.25, 2.35], "Al35": [1.61, 10.34, 7.5], "Al36": [5.25, 5.43, 2.08], "Al37": [3.67, 3.27, 0.72], "Al38": [10.5, 6.81, 0.25], "Al39": [5.08, 8.67, 8.66], "Al40": [6.81, 4.18, 4.36], "Al41": [0.39, 6.34, 3.15], "Al42": [6.09, 0.75, 7.74], "Al43": [3.8, 10.45, 2.84], "Al44": [4.26, 8.19, 0.99], "Al45": [1.86, 4.78, 9.13], "Al46": [0.87, 5.23, 5.67], "Al47": [8.82, 1.64, 6.78], "Al48": [7.56, 1.15, 4.05], "Al49": [3.49, 7.35, 3.75], "Al50": [4.03, 9.53, 5.79], "Al51": [2.53, 5.95, 1.22], "Al52": [3.65, 2.29, 8.17], "Al53": [4.74, 5.85, 9.6], "Al54": [2.29, 7.85, 9.4], "N55": [0.79, 4.61, 3.87], "N56": [3.53, 5.72, 2.81], "N57": [0.39, 3.41, 9.02], "N58": [9.34, 7.14, 3.39], "N59": [7.48, 7.48, 6.11], "N60": [5.32, 9.75, 7.14], "N61": [4.55, 7.74, 5.32], "N62": [1.57, 7.81, 3.53], "N63": [0.93, 6.51, 9.1], "N64": [2.83, 3.93, 7.79], "N65": [2.39, 3.09, 2.1], "N66": [3.68, 1.76, 9.99], "N67": [10.7, 3.88, 6.39], "N68": [8.13, 2.98, 7.82], "N69": [7.93, 10.48, 7.16], "N70": [1.64, 9.71, 9.27], "N71": [3.88, 7.24, 8.48], "N72": [10.51, 8.65, 0.97], "N73": [5.34, 3.69, 1.46], "N74": [2.52, 7.71, 0.72], "N75": [2.37, 1.4, 7.1], "N76": [3.26, 4.91, 10.36], "N77": [5.11, 0.66, 1.93], "N78": [10.51, 0.79, 7.04], "N79": [9.68, 8.77, 8.57], "N80": [5.3, 2.29, 7.2], "N81": [2.29, 8.91, 6.43], "N82": [6.5, 5.85, 3.45], "N83": [7.02, 9.94, 4.32], "N84": [5.84, 4.86, 5.97], "N85": [10.11, 9.33, 5.25], "N86": [6.37, 5.2, 8.84], "N87": [0.86, 1.57, 4.19], "N88": [4.47, 8.69, 2.73], "N89": [8.46, 3.47, 0.13], "N90": [6.22, 2.47, 4.19], "N91": [2.58, 5.88, 5.79], "N92": [8.96, 5.8, 8.41], "N93": [6.87, 8.1, 9.02], "N94": [9.37, 0.86, 10.11], "N95": [3.4, 3.2, 4.99], "N96": [10.62, 6.93, 6.13], "N97": [10.56, 2.64, 1.69], "N98": [3.75, 0.51, 4.64], "N99": [8.46, 6.46, 0.81], "N100": [8.97, 1.82, 4.99], "N101": [5.36, 6.72, 0.66], "N102": [0.66, 5.66, 1.41], "N103": [6.74, 0.72, 9.64], "N104": [7.73, 1.5, 2.19], "N105": [7.48, 9.09, 1.38], "N106": [2.2, 10.48, 1.74], "N107": [8.65, 4.13, 3.47], "N108": [4.48, 9.54, 10.19], "F109": [0.86, 1.08, 10.15]}}, "gap_in_hse06_ev": 3.49, "gap_in_r2scan_ev": 2.74, "levels": [{"charges": "0/−1", "above_valence_edge_in_hse06_ev": 0.88, "below_conduction_edge_in_hse06_ev": 2.61, "above_valence_edge_in_r2scan_ev": 0.4, "notes_on_hse06": ["Here a carrier lies mainly on the film's atoms beyond the defect's first neighbours at charge 0, in a trap that the film has anyway or that the defect made."]}], "states_in_hse06": [{"charge": "0", "unpaired_electrons": 1, "carriers": "some trapped elsewhere in the film", "lowest_of_the_charges_tried_at_fermi_levels": "below 0.88 eV", "formation_energy_in_hse06_ev": -2.95, "formation_energy_in_r2scan_ev": -3.29, "bonds_of_the_added_F": "Al at 1.79, Al at 1.84 Å", "atoms_with_most_spin": [{"atom": "N91", "spin": 0.68, "from_the_added_atom_angstrom": 6.2, "bonds": "Al at 1.83, Al at 1.86, Al at 1.88 Å"}, {"atom": "N64", "spin": 0.19, "from_the_added_atom_angstrom": 3.9, "bonds": "Al at 1.88, Al at 1.91, Al at 1.91, Al at 2.01 Å"}], "other_minima": [{"uncorrected_energy_over_this_in_hse06_ev": 0.12, "unpaired_electrons": 1}], "unpaired_electrons_tried_in_either_method": [1], "starts": {"HSE06": 2, "r²SCAN": 13}, "largest_force_ev_per_angstrom": 0.041, "relaxed_positions_of_atoms_that_moved_over_0.15_angstrom": {"Al9": [3.87, 4.41, 6.23], "Al18": [10.42, 2.53, 10.4], "Al31": [2.59, 0.22, 10.34], "N91": [2.58, 5.74, 6.05], "F109": [1.21, 1.44, 10.23]}}, {"charge": "−1", "unpaired_electrons": 0, "lowest_of_the_charges_tried_at_fermi_levels": "above 0.88 eV", "formation_energy_in_hse06_ev": -2.08, "formation_energy_in_r2scan_ev": -2.89, "correction_included_in_hse06_ev": 0.11, "bonds_of_the_added_F": "Al at 1.79, Al at 1.84 Å", "unpaired_electrons_tried_in_either_method": [0], "starts": {"HSE06": 1, "r²SCAN": 9}, "largest_force_ev_per_angstrom": 0.008, "relaxed_positions_of_atoms_that_moved_over_0.15_angstrom": {"Al18": [10.42, 2.53, 10.4], "Al31": [2.59, 0.22, 10.34], "F109": [1.22, 1.44, 10.23]}}]}